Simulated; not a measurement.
{"formula": "GaNbO4", "space_group": "C2/m", "property": "shifts of the vibrations at Γ with pressure", "method": {"name": "harmonic modes at Γ, from force constants by perturbation theory in r²SCAN, in cells with 2% less and more volume, with the shape and atoms relaxed", "program": "The DFT code, with our own scripts for the modes and their slopes", "known_error": "In our tests on 14 insulators without moments, half of 62 measured slopes, all under 10 cm⁻¹ per GPa, were met within 0.4, and nine in ten within 1.1."}, "notes": ["A Grüneisen parameter is −d ln ν/d ln V, and a slope is that times the frequency over the bulk modulus, both at zero pressure and 0 K.", "In our tests, two codes' Grüneisen parameters differed by up to 0.15 for lines above 170 cm⁻¹, and mostly by up to 0.4 for those from 90 to 150, and none under 90 was compared. For a line near 90 cm⁻¹ that pressure softens fast, they were −5.9 and −4.4.", "Polar modes are taken at their transverse frequencies.", "The cell's angles change too, so the axes' changes needn't add up to the volume's.", "The remaining notes are on the crystal's structure and ground state.", "In a wide-gap oxide of Ti, V, Nb, Ta, Mo or W, the gap in r²SCAN is typically 0 to 15% below the measured edge of absorption, by our tests."], "values": {"highest_mode_slope_cm-1_per_GPa": 5.7, "highest_mode_gruneisen_parameter": 1.16, "least_gruneisen_parameter_of_modes_from_50_cm-1": -1.11, "modes": [{"frequency_cm-1": 111, "symmetry": "Bg", "allowed_in": "Raman", "gruneisen_parameter": 0.4, "slope_cm-1_per_GPa": 0.2, "kinetic_energy_and_motion": "Nb 82%"}, {"frequency_cm-1": 241, "symmetry": "Bg", "allowed_in": "Raman", "gruneisen_parameter": -1.11, "slope_cm-1_per_GPa": -1.4, "kinetic_energy_and_motion": "O 86%"}, {"frequency_cm-1": 345, "symmetry": "Ag", "allowed_in": "Raman", "gruneisen_parameter": 0.59, "slope_cm-1_per_GPa": 1.1, "kinetic_energy_and_motion": "O 73%, Nb 17%"}, {"frequency_cm-1": 410, "symmetry": "Ag", "allowed_in": "Raman", "gruneisen_parameter": 0.91, "slope_cm-1_per_GPa": 2.0, "kinetic_energy_and_motion": "O 93%; stretches Ga–O"}, {"frequency_cm-1": 434, "symmetry": "Ag", "allowed_in": "Raman", "gruneisen_parameter": 1.39, "slope_cm-1_per_GPa": 3.2, "kinetic_energy_and_motion": "O 75%, Nb 21%"}, {"frequency_cm-1": 462, "symmetry": "Ag", "allowed_in": "Raman", "gruneisen_parameter": 1.02, "slope_cm-1_per_GPa": 2.5, "kinetic_energy_and_motion": "O 97%"}, {"frequency_cm-1": 490, "symmetry": "Ag", "allowed_in": "Raman", "gruneisen_parameter": 0.96, "slope_cm-1_per_GPa": 2.5, "kinetic_energy_and_motion": "O 86%"}, {"frequency_cm-1": 769, "symmetry": "Ag", "allowed_in": "Raman", "gruneisen_parameter": 1.59, "slope_cm-1_per_GPa": 6.5, "kinetic_energy_and_motion": "O 91%; stretches Nb–O and Ga–O"}, {"frequency_cm-1": 910, "symmetry": "Ag", "allowed_in": "Raman", "gruneisen_parameter": 1.22, "slope_cm-1_per_GPa": 5.9, "kinetic_energy_and_motion": "O 93%; stretches Nb–O and Ga–O"}, {"frequency_cm-1": 919, "symmetry": "Bu", "allowed_in": "infrared", "gruneisen_parameter": 1.16, "slope_cm-1_per_GPa": 5.7, "kinetic_energy_and_motion": "O 94%; stretches Nb–O and Ga–O"}], "other_modes_as_cm-1_and_gruneisen_parameter": [[142, 0.4], [156, -0.1], [160, 1.1], [178, 0.05], [189, 1.12], [226, -0.71], [239, 1.65], [255, -0.7], [266, -0.75], [271, -0.6], [274, 1.92], [282, 1.28], [299, 1.24], [301, 2.35], [346, 1.95], [371, 0.94], [436, 1.36], [484, 1.09], [487, 2.98], [529, 2.65], [645, 1.95], [694, 1.67], [790, 1.39]], "bulk_modulus_GPa": 188, "percent_change_of_axes_for_1_percent_of_volume": {"a": 0.38, "b": 0.28, "c": 0.33}}, "structure": {"cell": {"a": 12.491, "b": 3.795, "c": 6.622, "beta": 107.9}, "sites": [["Ga", "4i", 0.1976, 0, 0.316], ["Nb", "4i", 0.1035, 0, 0.7323], ["O", "4i", 0.0543, 0, 0.3649], ["O", "4i", 0.1379, 0, 0.0162], ["O", "4i", 0.259, 0, 0.6454], ["O", "4i", 0.3621, 0, 0.2979]], "relaxed_in": "r²SCAN", "starting_structure": "a measured one from the Crystallography Open Database"}, "ground_state": {"method": "r²SCAN", "program": "dft", "energy_above_hull_meV_per_atom": 0, "magnetic_order": "none"}, "notes_on_the_results": {"notes": ["A separate calculation of its harmonic spectrum, by frozen waves, found no imaginary mode at its own wavevectors.", "The remaining notes are on the crystal's structure and ground state.", "The crystal's relaxation began in space group C2 with 12 atoms in the primitive cell, and ended within 0.03 Å of the higher symmetry of space group C2/m."]}, "run_times": {"this_property": ["r²SCAN relaxation in a fixed cell, 7 runs (12 atoms, 270 k-points): from 7 s (1 step) to 52 s (3 steps) on 16 vCPUs, summing to 3.4 min.", "r²SCAN DFPT Γ-point phonons with their ground state, 3 runs (12 atoms, 72 k-points): 2.9 to 5.4 min each on 16 vCPUs, summing to 12 min.", "Together these used 4.2 vCPU-hours."]}}